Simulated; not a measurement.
{"title": "H₂O breaking the Ge–Ge chain bond of (*Ge)(*GeH)₂Ge(OH), with NH₃ as the proton's relay, on Ge(110), with one H on each top Ge atom", "sort": "cleavage of a chain bond", "process": "chemical etching, by neutral molecules or atoms in a vacuum, with no ions, light or solvent", "equation": "(*Ge)(*GeH)₂Ge(OH) + H₂O(g) + NH₃(g) → (*Ge)(*GeH)Ge(OH)₂ + *GeH₂ + NH₃(g)", "notation": "A star marks an atom that is bound to the rest of the solid, a dot a dangling bond, and (g) one molecule or atom in the gas.", "surface": "Ge(110), with one H on each top Ge atom. On the reacting Ge atom, OH took the place of H.", "molecules": ["H₂O, water", "NH₃, ammonia"], "series": [{"series": "A molecule breaks one of a surface atom's bonds (the etchant: H₂O; the surface: Ge(110), with one H on each top Ge atom; the site: 1; the bond: to *GeH (a chain bond); the atom's end groups: (OH); the atom's bonds to the solid: 3)", "what_changes": "the proton's relay", "here": "NH₃"}, {"series": "A molecule breaks one of a surface atom's bonds (the etchant: H₂O; the proton's relay: NH₃; the surface: Ge(110), with one H on each top Ge atom; the site: 1; the atom's end groups: (OH); the atom's bonds to the solid: 3; the kind of bond: one to the solid)", "what_changes": "the bond", "here": "to *GeH (a chain bond)"}, {"series": "A molecule breaks one of a surface atom's bonds (the etchant: H₂O; the proton's relay: NH₃; the atom's end groups: (OH); the atom's bonds to the solid: 3; the kind of bond: one to the solid)", "what_changes": "the surface and its site, and where an atom has unlike bonds the one that breaks", "here": "Ge(110), with one H on each top Ge atom; site 1; (*Ge)(*GeH)₂Ge(OH); bond to *GeH (a chain bond)"}, {"series": "A molecule breaks one of a surface atom's bonds (the etchant: H₂O; the proton's relay: NH₃; the surface: Ge(110), with one H on each top Ge atom; the site: 1; the atom's end groups at first: (OH); the kind of bond: one to the solid; the earlier steps' gas: H₂O)", "what_changes": "the number of earlier steps on that atom, and where an atom has unlike bonds the one that breaks", "here": "0, (*Ge)(*GeH)₂Ge(OH), bond to *GeH (a chain bond)"}], "method": {"slab": "The slab was cut from the bulk crystal, with 5 atomic layers and an H-capped back. The lowest layer and its H are held. For this record DFT relaxed all but the 24 held atoms of the slab's 85 (Ge₆₀H₂₄O), in a periodic cell of 12.00 by 11.31 Å at 90° (1.36 nm²) that is 27.5 Å high. The cell's sides and the held atoms' places were set beforehand, with our DFT code, another plane-wave PAW code.", "dft": "Plane-wave PAW DFT in VASP 6.6.1, with a cutoff of 500 eV, a 2×2 mesh of k-points shifted from Γ by 0.5 and 0.5 of a step, Gaussian smearing of 0.01 eV and a dipole correction. Each gas is one molecule in a box, at the same cutoff. The PAW datasets are VASP's Ge_GW, Ge_d, H_GW, N_GW_new and O_GW_new, whose projectors are applied in real space on slabs. Of an element's two, the one with the d shell as valence is for its atoms in the bonds that the search named, those that leave, those bound to N, O or F before the step, and a gas's. Structures were converged on r²SCAN+rVV10's own forces, to 0.03 eV/Å unless a doubt says otherwise, by our optimiser, in which a learned potential only chooses the next point. Each energy is then a single point from a fresh start, with its total moment held at a whole number. Where a closed shell on a slab had orbitals that polarise easily, or a narrow gap, a start with opposed moments was tried too, and a triplet if that won, if the gap was narrow or, in r²SCAN+rVV10, if one atom had filled and empty levels close together. A molecule with a small gap was tried at other total moments. Other methods began from r²SCAN+rVV10's moments, and on a slab kept an open shell's total. The lowest state is given, and that search can miss a lower one. The values in HSE06-D3(BJ), rev-vdW-DF2 and RPBE are such single points on r²SCAN+rVV10's structures, and not those methods' own minima or saddles. RPBE has no dispersion term, so can put a state that dispersion binds, as it does a large adsorbed molecule, far too high. Short launches in RPBE start each run, seed its spins, and print the charges of r²SCAN+rVV10's orbitals, which they then hold still. Their energies and forces, of which VASP can warn, aren't used. HSE06's exact exchange is on VASP's coarser grid (PRECFOCK = Fast), which by an estimate puts about 1% of such cases off by 0.02 to 0.05 eV, or over 10% of a small value.", "search": "Paths were searched with the potential PET-MAD (PET-MAD-S 1.6, learned from r²SCAN without spin), with D3(BJ) added. From 2 choices of reacting atoms it relaxed 157 poses with the bonds half made, tried to climb from 7 of them to saddles, and drove the bonds from 16 other starts, and found 4 paths, repeats included. 2 of the lowest paths were then tried in DFT. The record gives one that runs downhill from the gas if there is one, and otherwise the lowest, preferring those without side reactions. Each saddle has a negative curvature in DFT, and was followed down on both sides. A lower path, or another reaction altogether, may exist. Any barrier between the gas and the path's start wasn't searched for in DFT. Beside those counts, a second search from 24 new starts, with another learned potential, offered DFT no further path. The lowest product was also sought by a second search, from new starts. Adsorbed forms were then sought again, by 234 relaxations on PET-MAD, this time also keeping those in which a proton passes to a base. DFT relaxed 1 of the new forms.", "clusters": "A value “on a cluster” is the slab's in HSE06-D3(BJ), plus the named method's less HSE06-D3(BJ)'s on H19Ge6NO2, which is cut from each structure around the reacting atoms, with H on its 10 cut bonds. A gas is its own cluster. Those runs are PySCF's, all-electron and scalar-relativistic (X2C), with density fitting and no counterpoise correction. The functionals are in x2c-TZVPPall with added diffuse functions, and the VV10 and rVV10 terms are evaluated on densities that were converged without them. Whatever the cluster leaves out, such as most of a molecule's binding by dispersion, stays the hybrid's. As a test of the cut, the change from r²SCAN+rVV10 to HSE06-D3(BJ) in the barrier differs by 0.01 eV between cluster and slab, or 1% of that value. In six steps of deposition, ωB97M-V's values on a cluster lay a mean 0.07 eV (6%) from its values on the whole slab in our DFT code, mostly binding more, and 0.19 eV (25%) for one adsorption.", "zero_point_terms": "They are harmonic, from the vibrations of 18 atoms at and around the reacting bonds, with all the others held. DFT's are from central differences of 0.03 Å, which soften the turning of an X–H, so that a free H₂'s or HF's reads up to about 200i cm⁻¹. "}, "known_errors": ["Where 17 saddles from the same search were set against experiments, mostly for small molecules on silicon and metals, r²SCAN+rVV10's energy from the gas was off by 0.38 eV on average (70% of their mean size), and too low in 16. Against seven measured activation energies of eliminations from silanes, halodisilanes and germanes in the gas, r²SCAN+rVV10 with zero-point terms was off by 0.18 eV on average (8%), and missed our mark on the changes between like reactions (0.28 eV off, or about 100% of their mean size). On those molecules ωB97M-V (7%) and CCSD(T) (5%) met our marks. The highest step of one atom's removal didn't predict the measured activation energies of eight whole etches of Si and SiO₂, and missed our mark. Three of those, all by halogens or their atoms, had a stage for which no path to a stable product was found, and the other five were off by 0.8 eV on average (about 80%). These checks, and any counts of repeated searches, are from calculations in our DFT code, another code. The quickest 26 of 28 steps that were searched afresh in both codes had the same sort of outcome, though in one a search found only a part of the path. Their r²SCAN+rVV10 barriers and other energies differed by a mean 0.018 eV (under 2%), and by at most 0.05 eV but for two reaction energies (0.13 and 0.28 eV), whose searches probably found different products. The other 2 weren't compared.", "In a random 44 steps with a whole barrier, a harder search from another seed moved that by a mean 0.04 eV (3%), and lowered no highest saddle by over 0.05 eV, but in two it found only a barrier 0.3 or 0.5 eV (5 or 48%) higher. Of eight with a partial or stray path, it lowered one by 1.05 eV (75% of those barriers' mean). Of 11 with no barrier, it gave a saddle in one. ", "Energies are electronic ones, extrapolated to no smearing, with no zero-point, thermal or entropy terms and no spin–orbit coupling. They hold for this slab and coverage, and the slab's size wasn't varied for this case.", "A lower adsorbed form may still lie nearby. "], "reacting_bonds": {"mechanism_searched": "The reacting Ge atom gains OH, and the Ge atom from which it parts gains H. The proton goes by way of NH₃, which takes it and gives up one of its own.", "site_and_mechanism": "by a relay", "bonds_to_form": ["Ge49–O86", "N89–H87", "Ge55–H90"], "bonds_to_break": ["O86–H87", "N89–H90", "Ge49–Ge55"]}, "outcome": "One saddle was found on the path.", "values": [{"quantity": "barrier", "definition": "The energy of the saddle less that of the path's start.", "eV": {"r²SCAN+rVV10": 1.96, "HSE06-D3(BJ)": 2.13, "rev-vdW-DF2": 1.94, "RPBE": 2.42, "ωB97M-V on a cluster": 2.16}, "agreement": "The slab's 3 methods with dispersion span 0.19 eV, or 10% of r²SCAN+rVV10's value.", "zero_point_term_to_add_eV": {"r²SCAN+rVV10": -0.14}}, {"quantity": "saddle's energy from the gas", "definition": "The energy of the saddle less that of the reactants apart. It's negative where the saddle lies below the gas's level.", "eV": {"r²SCAN+rVV10": 1.07, "HSE06-D3(BJ)": 1.3, "rev-vdW-DF2": 1.11, "RPBE": 2.09, "ωB97M-V on a cluster": 1.39}, "agreement": "The slab's 3 methods with dispersion agree on the sign, and span 0.23 eV, or 21% of r²SCAN+rVV10's value. RPBE, without dispersion, has the same sign as r²SCAN+rVV10.", "zero_point_term_to_add_eV": {"r²SCAN+rVV10": 0.04}}, {"quantity": "reverse barrier", "definition": "The energy of the saddle less that of the path's end.", "eV": {"r²SCAN+rVV10": 0.4, "HSE06-D3(BJ)": 0.48, "rev-vdW-DF2": 0.32, "RPBE": 0.49, "ωB97M-V on a cluster": 0.67}, "agreement": "The slab's 3 methods with dispersion span 0.16 eV, or 40% of r²SCAN+rVV10's value.", "zero_point_term_to_add_eV": {"r²SCAN+rVV10": 0.0}}, {"quantity": "adsorption energy", "definition": "The energy of the path's start less that of the reactants apart. It's negative where the gas binds, before it reacts. Only places near the reacting sites were searched.", "eV": {"r²SCAN+rVV10": -0.89, "HSE06-D3(BJ)": -0.84, "rev-vdW-DF2": -0.83, "RPBE": -0.33, "ωB97M-V on a cluster": -0.77}, "agreement": "The slab's 3 methods with dispersion agree on the sign, and span 0.06 eV, or 7% of r²SCAN+rVV10's value. RPBE, without dispersion, has the same sign as r²SCAN+rVV10.", "zero_point_term_to_add_eV": {"r²SCAN+rVV10": 0.18}}, {"quantity": "reaction energy", "definition": "The energy of the products apart less that of the reactants apart. It's negative where the step releases energy. The surface after was relaxed from this path's end, and may not be in its lowest form.", "eV": {"r²SCAN+rVV10": 0.88, "HSE06-D3(BJ)": 1.03, "rev-vdW-DF2": 0.98, "RPBE": 1.57, "ωB97M-V on a cluster": 0.93}, "agreement": "The slab's 3 methods with dispersion agree on the sign, and span 0.15 eV, or 17% of r²SCAN+rVV10's value. RPBE, without dispersion, has the same sign as r²SCAN+rVV10.", "zero_point_term_to_add_eV": {"r²SCAN+rVV10": 0.0}}, {"quantity": "reaction energy before anything leaves", "definition": "The energy of the path's end less that of the reactants apart.", "eV": {"r²SCAN+rVV10": 0.67, "HSE06-D3(BJ)": 0.82, "rev-vdW-DF2": 0.79, "RPBE": 1.6, "ωB97M-V on a cluster": 0.72}, "agreement": "The slab's 3 methods with dispersion agree on the sign, and span 0.15 eV, or 22% of r²SCAN+rVV10's value. RPBE, without dispersion, has the same sign as r²SCAN+rVV10.", "zero_point_term_to_add_eV": {"r²SCAN+rVV10": 0.04}}, {"quantity": "desorption energy of what leaves", "definition": "The energy of the products apart less that of the path's end. It includes the surface's relaxation afterwards, and no barrier to it was searched for.", "eV": {"r²SCAN+rVV10": 0.21, "HSE06-D3(BJ)": 0.21, "rev-vdW-DF2": 0.19, "RPBE": -0.03, "ωB97M-V on a cluster": 0.21}, "agreement": "The slab's 3 methods with dispersion agree on the sign, and span 0.02 eV, or 10% of r²SCAN+rVV10's value.", "zero_point_term_to_add_eV": {"r²SCAN+rVV10": -0.04}}], "rate_constants": {"about": "log₁₀ of rates in s⁻¹ over one saddle at one site, by harmonic transition-state theory. Each takes its method's energies, and r²SCAN+rVV10's quantum vibrations of the atoms that the zero-point terms cover, with those under 50 cm⁻¹ raised to that. The spread is that of the methods with dispersion. It isn't the whole error, since tunnelling, other paths, anharmonic motion and the other atoms' entropy are left out. None is given where a barrier is too low for the theory, or from a molecule that the method binds by under 3kT. They haven't been checked against measurements, and aren't rates of growth or etching.", "tables": [{"of": "From the path's start over the saddle. The molecule can desorb instead, so this doesn't rank gases by how readily they react.", "rates": [{"celsius": 25, "log10_per_second": {"r²SCAN+rVV10": -19.2, "HSE06-D3(BJ)": -22.2, "rev-vdW-DF2": -18.9, "RPBE": -27.0, "ωB97M-V on a cluster": -22.6}, "spread_in_decades": 3.7}, {"celsius": 250, "log10_per_second": {"r²SCAN+rVV10": -6.1, "HSE06-D3(BJ)": -7.7, "rev-vdW-DF2": -5.8, "RPBE": -10.5, "ωB97M-V on a cluster": -8.0}, "spread_in_decades": 2.2}, {"celsius": 600, "log10_per_second": {"r²SCAN+rVV10": 1.0, "HSE06-D3(BJ)": 0.0, "rev-vdW-DF2": 1.1, "RPBE": null, "ωB97M-V on a cluster": -0.2}, "spread_in_decades": 1.3}]}, {"of": "Backwards from the path's end over the saddle. The molecule can desorb instead, so this doesn't rank gases by how readily they react.", "rates": [{"celsius": 25, "log10_per_second": {"r²SCAN+rVV10": 4.4, "HSE06-D3(BJ)": 3.1, "rev-vdW-DF2": 5.7, "RPBE": null, "ωB97M-V on a cluster": -0.2}, "spread_in_decades": 5.9}, {"celsius": 250, "log10_per_second": {"r²SCAN+rVV10": 7.0, "HSE06-D3(BJ)": 6.3, "rev-vdW-DF2": 7.8, "RPBE": null, "ωB97M-V on a cluster": 4.4}, "spread_in_decades": 3.4}]}]}, "notes": ["A separate search over sites and conformers found no product of this equation alone that lies more than 0.05 eV below this path's."], "states": {"about": "All of these are r²SCAN+rVV10's, unless a key names another method. An atom's number is its place in the cell, and a bonded neighbour is any atom within about 1.3 times the sum of the covalent radii, which at a saddle can be a mere contact. Energies count from the surface before the step, with any arriving gas far away. An imaginary wavenumber is from DFT's curvature along a direction that the optimiser's model gave, so its size is roughly a lower limit. Stiff vibrations are the harmonic ones above 1300 cm⁻¹, of the atoms around the reacting bonds alone. A slab's gap and edges are those of the whole thin slab at its k-points, surface states and underside included, so they aren't the material's own. Those points omit Γ, so they can overstate even the slab's gap, and serve only to compare states. Where a molecule has no bound empty level, its LUMO is a state of its box. The dipole is the whole cell's, and is positive where its positive end is on top. Bader's charges are left out where their basins were doubtful, and on a slab with covalent bonds between like atoms, where their signs can mislead. Hirshfeld's are on another scale, and are usually several times smaller. ", "in_order": [{"state": "the surface before the step", "is": "a minimum", "lengths_Å": {"Ge49–Ge55": 2.44}, "stiff_vibrations_per_cm": [2044, 2048, 2062, 3739], "bonded_neighbours_Å": {"Ge49": "O84 1.81, Ge57 2.43, Ge55 2.44, Ge45 2.45", "Ge55": "H78 1.54, Ge53 2.43, Ge38 2.44, Ge49 2.44"}, "hirshfeld_charges_e": {"Ge49": 0.17, "Ge55": 0.05}, "gap_eV": {"r²SCAN+rVV10": 2.12, "HSE06-D3(BJ)": 2.47}, "band_edges_from_the_vacuum_eV": {"r²SCAN+rVV10": {"highest_filled": -5.13, "lowest_empty": -3.0}, "HSE06-D3(BJ)": {"highest_filled": -5.3, "lowest_empty": -2.84}}, "dipole_e_Å": -0.13}, {"state": "the first arriving gas", "is": "a molecule of H₂O", "lengths_Å": {"O86–H87": 0.96}, "stiff_vibrations_per_cm": [1629, 3778, 3882], "bonded_neighbours_Å": {"O86": "H87 0.96, H88 0.96", "H87": "O86 0.96"}, "hirshfeld_charges_e": {"O86": -0.31, "H87": 0.15}, "homo_lumo_gap_eV": {"r²SCAN+rVV10": 7.19, "HSE06-D3(BJ)": 7.95}}, {"state": "the second arriving gas", "is": "a molecule of NH₃", "lengths_Å": {"N89–H90": 1.01}, "stiff_vibrations_per_cm": [1663, 1665, 3449, 3570, 3574], "bonded_neighbours_Å": {"N89": "H91 1.01, H90 1.01, H92 1.01", "H90": "N89 1.01"}, "hirshfeld_charges_e": {"N89": -0.3, "H90": 0.1}, "homo_lumo_gap_eV": {"r²SCAN+rVV10": 6.21, "HSE06-D3(BJ)": 6.75}}, {"state": "the path's start", "is": "a minimum", "energy_eV": -0.89, "lengths_Å": {"Ge49–O86": 3.77, "N89–H87": 1.81, "Ge55–H90": 3.71, "O86–H87": 0.99, "N89–H90": 1.01, "Ge49–Ge55": 2.44}, "bonded_neighbours_Å": {"Ge49": "O84 1.79, Ge57 2.43, Ge45 2.44, Ge55 2.44", "Ge55": "H78 1.55, Ge53 2.44, Ge49 2.44, Ge38 2.45", "O86": "H88 0.96, H87 0.99", "H87": "O86 0.99", "N89": "H91 1.01, H90 1.01, H92 1.02", "H90": "N89 1.01"}, "hirshfeld_charges_e": {"Ge49": 0.17, "Ge55": 0.05, "O86": -0.27, "H87": 0.1, "N89": -0.23, "H90": 0.11}, "gap_eV": {"r²SCAN+rVV10": 2.13, "HSE06-D3(BJ)": 2.47}, "dipole_e_Å": 0.09}, {"state": "the saddle", "is": "a saddle", "energy_eV": 1.07, "lengths_Å": {"Ge49–O86": 1.82, "N89–H87": 1.02, "Ge55–H90": 1.79, "O86–H87": 2.12, "N89–H90": 1.37, "Ge49–Ge55": 3.49}, "angles_deg": {"H87–O86–Ge49": 101, "Ge55–Ge49–O86": 67, "O86–H87–N89": 128, "H90–N89–H87": 101, "N89–H90–Ge55": 169, "Ge49–Ge55–H90": 60}, "imaginary_wavenumber_per_cm": 805, "bonded_neighbours_Å": {"Ge49": "O84 1.80, O86 1.82, Ge57 2.47, Ge45 2.47", "Ge55": "H78 1.56, H90 1.79, Ge38 2.43, Ge53 2.47", "O86": "H88 0.97, Ge49 1.82", "H87": "N89 1.02", "N89": "H91 1.01, H92 1.02, H87 1.02", "H90": "Ge55 1.79"}, "hirshfeld_charges_e": {"Ge49": 0.29, "Ge55": -0.01, "O86": -0.3, "H87": 0.12, "N89": -0.14, "H90": 0.02}, "gap_eV": {"r²SCAN+rVV10": 1.98, "HSE06-D3(BJ)": 2.34}, "dipole_e_Å": 0.5}, {"state": "the path's end", "is": "a minimum", "energy_eV": 0.67, "lengths_Å": {"Ge49–O86": 1.81, "N89–H87": 1.02, "Ge55–H90": 1.53, "O86–H87": 2.21, "N89–H90": 2.95, "Ge49–Ge55": 3.57}, "bonded_neighbours_Å": {"Ge49": "O84 1.80, O86 1.81, Ge57 2.46, Ge45 2.48", "Ge55": "H90 1.53, H78 1.53, Ge38 2.40, Ge53 2.43", "O86": "H88 0.97, Ge49 1.81", "H87": "N89 1.02", "N89": "H91 1.01, H92 1.01, H87 1.02", "H90": "Ge55 1.53"}, "hirshfeld_charges_e": {"Ge49": 0.31, "Ge55": 0.1, "O86": -0.29, "H87": 0.08, "N89": -0.29, "H90": -0.07}, "gap_eV": {"r²SCAN+rVV10": 2.04, "HSE06-D3(BJ)": 2.4}, "dipole_e_Å": 0.05}, {"state": "the surface after the step", "is": "a minimum", "lengths_Å": {"Ge49–O86": 1.8, "Ge55–H90": 1.53, "Ge49–Ge55": 3.59}, "stiff_vibrations_per_cm": [2044, 2051, 2070, 2094, 3752, 3763], "bonded_neighbours_Å": {"Ge49": "O86 1.80, O84 1.80, Ge57 2.46, Ge45 2.48", "Ge55": "H90 1.53, H78 1.53, Ge38 2.40, Ge53 2.43", "O86": "H88 0.96, Ge49 1.80", "H90": "Ge55 1.53"}, "hirshfeld_charges_e": {"Ge49": 0.3, "Ge55": 0.1, "O86": -0.3, "H90": -0.07}, "gap_eV": {"r²SCAN+rVV10": 2.04, "HSE06-D3(BJ)": 2.4}, "band_edges_from_the_vacuum_eV": {"r²SCAN+rVV10": {"highest_filled": -5.1, "lowest_empty": -3.06}, "HSE06-D3(BJ)": {"highest_filled": -5.28, "lowest_empty": -2.88}}, "dipole_e_Å": -0.13}, {"state": "the leaving gas", "is": "a molecule of NH₃", "lengths_Å": {"N89–H87": 1.01}, "stiff_vibrations_per_cm": [1663, 1665, 3449, 3569, 3574], "bonded_neighbours_Å": {"H87": "N89 1.01", "N89": "H92 1.01, H87 1.01, H91 1.01"}, "hirshfeld_charges_e": {"H87": 0.1, "N89": -0.3}, "homo_lumo_gap_eV": {"r²SCAN+rVV10": 6.2, "HSE06-D3(BJ)": 6.75}}]}, "structures": {"about": "Positions in Å of the reacting groups and the atoms that hold them, with the vacuum along +z. The minima and saddles are r²SCAN+rVV10's. The slab is periodic in its plane, so two bonded atoms may be printed a cell apart.", "the path's start": "Ge38 4.00 4.23 13.25; Ge45 5.99 -0.01 13.22; Ge49 6.02 1.41 15.20; Ge53 1.98 1.43 15.19; Ge55 4.00 2.79 15.23; Ge57 8.00 2.82 15.20; H78 3.98 3.70 16.48; O84 6.19 0.34 16.63; O86 4.07 0.53 18.31; H87 4.50 1.37 18.62; H88 3.20 0.77 17.98; N89 5.82 2.60 18.85; H90 5.74 3.51 18.42; H91 6.20 2.73 19.78; H92 6.50 2.07 18.31", "the saddle": "Ge38 3.97 4.24 13.22; Ge45 5.99 -0.06 13.26; Ge49 6.42 1.01 15.44; Ge53 2.06 1.52 15.19; Ge55 3.77 3.28 15.45; Ge57 8.03 2.87 15.22; H78 2.73 4.31 15.98; O84 7.65 0.01 16.30; O86 5.21 0.70 16.76; H87 5.68 2.24 18.13; H88 4.31 0.91 16.48; N89 5.64 3.25 17.98; H90 4.95 3.30 16.80; H91 5.15 3.72 18.73; H92 6.57 3.63 17.86", "the path's end": "Ge38 3.94 4.32 13.13; Ge45 6.01 -0.05 13.29; Ge49 6.47 0.99 15.50; Ge53 2.03 1.49 15.17; Ge55 3.71 3.25 15.26; Ge57 8.04 2.87 15.29; H78 3.15 4.27 16.26; O84 7.69 -0.04 16.32; O86 5.23 0.63 16.76; H87 5.76 2.16 18.26; H88 4.32 0.82 16.49; N89 6.14 3.06 18.53; H90 5.11 2.92 15.78; H91 5.58 3.39 19.32; H92 7.07 2.88 18.90"}, "run_times": ["relaxations with the learned potential PET-MAD and D3(BJ) (85 atoms): 67 s on 8 vCPUs (AMD EPYC).", "search for the step's paths with the learned potential PET-MAD and D3(BJ) (92 atoms): 2,725 s on 16 vCPUs (AMD EPYC).", "starts for a second search with the learned potential PET-MAD and D3(BJ) (92 atoms): 246 s on 8 vCPUs (AMD EPYC).", "searches for saddles and their ends with a learned potential, and not DFT (92 atoms): 192 s on one shared H100.", "search for the lowest product with the learned potential PET-MAD and D3(BJ), 2 runs (88 to 92 atoms): 372 to 431 s each on 16 vCPUs (AMD EPYC).", "first guesses at the step's saddles with the learned potential PET-MAD and D3(BJ) (88 atoms): 260 s on 16 vCPUs (AMD EPYC).", "relaxations with a learned potential, and not DFT (88 atoms): 18 s on one shared H100.", "checks of the proposed structures with the learned potential PET-MAD and D3(BJ) (88 atoms): 17 s on 8 vCPUs (AMD EPYC).", "search for adsorbed complexes with the learned potential PET-MAD and D3(BJ), 2 runs (92 atoms): 491 to 501 s each on 16 vCPUs (Intel Xeon).", "single points of a molecule or a capped cluster in HSE06-D3(BJ), ωB97M-V, r²SCAN+rVV10, in a triple-zeta basis, in PySCF, 5 runs (21 to 28 atoms): 149 to 861 s each on 16 vCPUs (AMD EPYC).", "single points of a molecule or a capped cluster in HSE06-D3(BJ), ωB97M-V, r²SCAN+rVV10, in a triple-zeta basis, in PySCF, 3 runs (3 to 4 atoms): 10 to 16 s each on 8 vCPUs (AMD EPYC)."]}